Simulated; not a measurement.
{"formula": "Lu3Al5O12", "space_group": "Ia-3d", "property": "point defect", "of": {"defect": "interstitial H"}, "method": {"name": "DD-RSH-CAM supercell at one k-point, with the atoms held where r²SCAN left them after a search in PBEsol, and corrected for its size", "program": "VASP 6.6.1, with our DFT code for the band gap and the permittivities, and pydefect 0.10.1 for the correction", "known_error": "Hydrogen's levels were 0.13 eV from measured ones on average in eight semiconductors, though in wide gaps it came out deep where a shallow state is also seen."}, "notes": ["Charges from +1 to −1 were calculated, in a supercell of 80 atoms whose images lie 10.3 Å apart. There, at one mean-value k-point, away from Γ, VASP relaxed eleven defect structures with PBEsol, and then, with r²SCAN, the best at each charge that the defect held. A relaxation stops, often at its first step in the second functional, once it is predicted to gain under 4 meV more in the first or 8 meV in the second, and that gain is counted. One that runs out of steps may have up to 50 meV left. The size correction (after Kumagai and Oba) uses a static permittivity of 11.7.", "Only its likeliest places were calculated, so a lower one may have been missed. Only the nearest neighbours are listed, so longer bonds may be left out.", "In our tests on nine oxides of Zn, Cd or main-group metals, DD-RSH-CAM's gap was always wider than the measured one, by 0.7 eV on average. So this gap may be too wide, and levels may lie nearer one edge or both than is given.", "The remaining notes are on the crystal's structure and ground state.", "The gap in r²SCAN is typically 20 to 30% too narrow, by our tests."], "structure": {"cell": {"a": 11.898}, "sites": [["Lu", "24c", 0.125, 0, 0.25], ["Al", "16a", 0, 0, 0], ["Al", "24d", 0.375, 0, 0.25], ["O", "96h", 0.0298, 0.0522, 0.6495]], "relaxed_in": "r²SCAN", "starting_structure": "a calculated one from the Materials Project"}, "values": {"host_band_gap_eV": 8.53, "stable_charges": [1, -1], "transition_levels": [{"charges": "+1/-1", "above_valence_band_eV": 5.76, "below_conduction_band_eV": 2.77}]}, "ground_state": {"method": "r²SCAN", "program": "our DFT code", "energy_above_hull_meV_per_atom": 0, "magnetic_order": "none"}, "notes_on_the_results": {"notes": ["VASP then ran DD-RSH-CAM on three of the defect's structures and on the perfect cell, with the atoms held. Those are the states that were stable in r²SCAN or might become so, and the hybrid hasn't tested any other charge. The valence-band top is the perfect cell's highest level, moved by r²SCAN's step from its k-point to the true top, and the gap of 8.5 eV is DD-RSH-CAM's by our DFT code. DD-RSH-CAM's share of exact exchange falls from 100% at short range to 29% at long range, which is the inverse of the crystal's electronic permittivity, and is half way between at 0.3 Å.", "As the Fermi level rises through the gap, the defect's charge goes from +1 to −1. (+1/−1) lies 5.76 eV above the valence-band top and 2.77 eV below the conduction-band bottom. It takes more than one electron at once (negative U), and there the charge 0 lies 1.55 eV higher.", "Counting from the valence-band top, the study from r²SCAN's energies, in HSE06's gap of 6.6 eV, has (+1/−1) at 4.39 eV. That puts (+1/−1) 2.25 eV below HSE06's conduction-band bottom.", "At a charge of +1, it has 1 O at 1.07 Å. At a charge of −1, it has 3 Lu at 1.96 Å and 6 O at 2.17 Å."]}, "run_times": {"this_property": ["Our DFT code, r²SCAN DFPT permittivity and Born charges with their ground state (80 atoms, 3×3×3 k-mesh, further k-points of its own for the field's response): 50 s on 16 vCPUs (AMD EPYC).", "Our DFT code, RPA@r²SCAN dielectric matrix at one q-point with its ground state (80 atoms, 1 k-point, 3,513 empty bands, 100 eV screening cutoff): 4.3 min on 16 vCPUs (AMD EPYC).", "Our DFT code, DD-RSH-CAM single point (80 atoms, 2×2×2 k-mesh): 2.8 min on 16 vCPUs (AMD EPYC 9R45).", "Our DFT code, r²SCAN single point (80 atoms, 3×3×3 k-mesh): 28 s on 4 vCPUs (Intel Xeon 6975P-C).", "Our DFT code, HSE06 single point (80 atoms, 2×2×2 k-mesh): 4.0 min on 16 vCPUs (Intel Xeon).", "Our DFT code, r²SCAN single point with band energies (80 atoms, 3×3×3 k-mesh, bands at 4 k-points): 29 s on 4 vCPUs (AMD EPYC).", "Our DFT code, r²SCAN DFPT Γ-point phonons, permittivity and Born charges with their ground state (80 atoms, 3×3×3 k-mesh, further k-points of its own for the field's response): 3.8 min on 16 vCPUs (AMD EPYC).", "pydefect, finite-size charge corrections, 13 runs: 2 to 4 s each on 4 vCPUs, summing to 36 s.", "Its runs, timed or not, include those on the perfect crystal, and the semilocal search for the defect's structures."]}}